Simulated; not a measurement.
{"formula": "RbK3Cd2Sn2", "space_group": "Pm", "property": "spin–orbit splittings at the band edges", "method": {"name": "r²SCAN with spin–orbit coupling", "program": "dft", "known_error": "In our tests on 11 semiconductors with no atom heavier than tellurium, r²SCAN's split-off energies were typically 5% under the measured ones (in Carrier and Wei, arXiv:cond-mat/0403409), while its gaps are usually too narrow, and its spin splittings have had only one test against measurement (Sakano et al., arXiv:1205.3005)."}, "notes": ["The bands, and so the gap, were made self-consistent with spin–orbit coupling, with no atom moved.", "Coordinates of k are in the reciprocal axes of the conventional cell."], "caution": "The crystal's structure or ground state is in some doubt; see the notes after the results.", "values": {"r²SCAN_gap_without_the_coupling_eV": 0.22, "r²SCAN_gap_with_the_coupling_eV": 0.22, "valence_top_at": "zone-boundary point k = (0.5, 0, −0.5)", "conduction_bottom_at": "near k = (0.04, 0, 0.04)", "valence_spin_splitting_meV": 0, "valence_spin_splitting_coefficient_α_eV_Å": "under 0.05", "conduction_spin_splitting_meV": 8, "conduction_spin_splitting_coefficient_α_eV_Å": 0.09}, "structure": {"cell": {"a": 6.933, "b": 6.522, "c": 7.103, "beta": 104.15}, "sites": [["Rb", "1a", 0, 0, 0], ["K", "1a", 0.3454, 0, 0.6598], ["K", "1b", 0.0666, 0.5, 0.368], ["K", "1b", 0.7186, 0.5, 0.7049], ["Cd", "2c", 0.5357, 0.2501, 0.1828], ["Sn", "1a", 0.7879, 0, 0.451], ["Sn", "1b", 0.2774, 0.5, 0.9199]], "relaxed_in": "r²SCAN", "starting_structure": "a calculated one from the Open Quantum Materials Database"}, "ground_state": {"method": "r²SCAN", "program": "dft", "energy_above_hull_meV_per_atom": 3, "magnetic_order": "none"}, "notes_on_the_results": {"notes": ["Without the coupling, neither edge is a threefold level that lies clear of the other bands, so no split-off energy is given.", "Spins at the valence edge: the band's two branches lie within 1 meV of each other. Near the zone-boundary point k = (0.5, 0, −0.5) they have no splitting that is linear in k, or one with a coefficient under 0.05 eV Å. The fit gives about 0.010, which is too small to be resolved here.", "Spins at the conduction edge: the band's two branches lie 7.6 meV apart. The edge lies 0.061 Å⁻¹ from Γ, where time reversal makes them meet, and 2.6 meV lower than the band there. Near Γ they part by 2αk, with a linear coefficient α of 0.09 eV Å along [0 1 0], 0.07 along [2 0 3], and next to nothing at right angles to both. The spins mix Rashba's pattern with Dresselhaus's. Their component along any one axis makes up at most 61% of their squared length, with each direction of k weighted by its splitting squared. Rashba's pattern makes up 60% of the spins' squared length, with the same weights.", "The remaining notes are on the crystal's structure and ground state.", "In r²SCAN, a gap as narrow as this crystal's is often half the real one, or less."]}, "run_times": {"this_property": ["r²SCAN+SOC single point with band energies (8 atoms, 48 k-points, with a search for the band edges over many further k-points): 35 s on 16 vCPUs (AMD EPYC)."]}}